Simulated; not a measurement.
{"formula": "TaNb2Se2S4", "space_group": "P3m1", "property": "electric field gradients and quadrupole couplings", "method": {"name": "r²SCAN+rVV10", "program": "dft", "known_error": "In our tests on 74 crystals, none a known magnet or with a U, 83 quadrupole couplings lay typically 10% from the measured ones, but small ones can be far off, and in four salts with nearly degenerate d orbitals Fe's Mössbauer splittings were mostly 1.6 to 3 times too large."}, "notes": ["The gradients are for atoms at rest. Vzz is the tensor's principal value of largest size. A coupling is the size of eQVzz/h, for the isotope's tabulated quadrupole moment Q (Stone, IAEA, INDC(NDS)-0833, 2021). A site's number counts its element's sites in the structure's order.", "Spin–orbit coupling is left out, which can move the gradients at and beside Ta. In our tests it moved some heavy elements' by next to nothing, and Bi's in Bi₂Se₃ by over half.", "The gradients are those of the magnetic state, whose order, uneven filling of the orbitals or slight distortion can give a site a gradient or an asymmetry that the structure's symmetry forbids. Where it makes a site's atoms differ, the largest is given. An NQR line leaves out the hyperfine field of that order, which would split it.", "The remaining notes are on the crystal's structure and ground state.", "r²SCAN+rVV10 can give a metal moments that are too large, or that the real one lacks, and can choose the wrong order."], "caution": "The crystal's structure or ground state is in some doubt; see the notes after the results.", "structure": {"cell": {"a": 3.38, "c": 19.284}, "sites": [["Ta", "1a", 0, 0, 0], ["Nb", "1a", 0, 0, 0.3542], ["Nb", "1b", "1/3", "2/3", 0.6712], ["Se", "1b", "1/3", "2/3", 0.0876], ["Se", "1b", "1/3", "2/3", 0.9124], ["S", "1a", 0, 0, 0.5911], ["S", "1a", 0, 0, 0.7516], ["S", "1b", "1/3", "2/3", 0.274], ["S", "1b", "1/3", "2/3", 0.4344]], "relaxed_in": "r²SCAN+rVV10", "starting_structure": "a calculated one from the Alexandria database"}, "values": {"sites": {"Ta": {"Vzz_1e21_V_per_m2": -18.2, "asymmetry": 0.0, "isotope": "181Ta", "quadrupole_coupling_size_MHz": 1396, "highest_NQR_line_MHz": 299}, "Nb1": {"Vzz_1e21_V_per_m2": -7.39, "asymmetry": 0.0, "Vzz_axis": "along c", "isotope": "93Nb", "quadrupole_coupling_size_MHz": 57.2, "highest_NQR_line_MHz": 9.53}, "Nb2": {"Vzz_1e21_V_per_m2": -7.43, "asymmetry": 0.0, "Vzz_axis": "along c", "isotope": "93Nb", "quadrupole_coupling_size_MHz": 57.5, "highest_NQR_line_MHz": 9.58}, "Se1": {"Vzz_1e21_V_per_m2": -4.74, "asymmetry": 0.0}, "Se2": {"Vzz_1e21_V_per_m2": -4.57, "asymmetry": 0.0}, "S1": {"Vzz_1e21_V_per_m2": -3.65, "asymmetry": 0.0, "isotope": "33S", "quadrupole_coupling_size_MHz": 6.13, "highest_NQR_line_MHz": 3.07}, "S2": {"Vzz_1e21_V_per_m2": -3.7, "asymmetry": 0.0, "isotope": "33S", "quadrupole_coupling_size_MHz": 6.21, "highest_NQR_line_MHz": 3.11}, "S3": {"Vzz_1e21_V_per_m2": -3.82, "asymmetry": 0.0, "isotope": "33S", "quadrupole_coupling_size_MHz": 6.41, "highest_NQR_line_MHz": 3.21}, "S4": {"Vzz_1e21_V_per_m2": -3.73, "asymmetry": 0.0, "isotope": "33S", "quadrupole_coupling_size_MHz": 6.25, "highest_NQR_line_MHz": 3.13}}}, "ground_state": {"method": "r²SCAN+rVV10", "program": "dft", "energy_above_hull_meV_per_atom": 41, "magnetic_order": "ferromagnetic", "kind_of_order_is_decided_in_this_method": false}, "notes_on_the_results": {"notes": ["By Löwdin's projections, Nb1's d orbitals hold 3.97 electrons, and dxy + dx²−y² − (dxz + dyz)/2 − dz² is +0.03, with z along the axis of Vzz; Nb2's d orbitals hold 3.97 electrons, and dxy + dx²−y² − (dxz + dyz)/2 − dz² is +0.02, with z along the axis of Vzz. These counts move charge from anions to cations, so they compare only between sites with like neighbours, and to about 0.03 electron. A positive imbalance makes Vzz more positive, but uneven p orbitals, which aren't counted, often outweigh it.", "At Ta, Se1, Se2, S1, S2, S3 and S4, a coarser mesh of k-points may change the gradient by up to a quarter, or by 0.04 × 10²¹ V/m² where it is small.", "The remaining notes are on the crystal's structure and ground state.", "The magnetic order is undecided, since the lowest states are too close to rank with confidence."]}, "run_times": {"this_property": ["r²SCAN+rVV10 single point with electric field gradients, 2 runs (9 atoms, spin-polarised): 2.0 min (1,444 k-points) and 3.0 min (2,304 k-points) on 16 vCPUs (Intel Xeon).", "r²SCAN+rVV10 single point (9 atoms, 450 k-points, spin-polarised): 48 s on 16 vCPUs (AMD EPYC).", "Together these used 94 vCPU-minutes."]}}